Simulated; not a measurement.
{"formula": "La6Mg23Ge", "space_group": "Fm-3m", "property": "electric field gradients and quadrupole couplings", "method": {"name": "r²SCAN", "program": "dft", "known_error": "In our tests on 74 crystals, 83 quadrupole couplings of various elements lay typically 10% from the measured ones, and within 25% four times in five, though small ones can be far off."}, "notes": ["The gradients are for atoms at rest. Vzz is the tensor's principal value of largest size. A coupling is the size of eQVzz/h, for the isotope's tabulated quadrupole moment Q (Stone, IAEA, INDC(NDS)-0833, 2021). A site's number counts its element's sites in the structure's order."], "caution": "Some of these results are doubtful; see the notes after them.", "structure": {"cell": {"a": 14.672}, "sites": [["La", "24e", 0.2931, 0, 0], ["Mg", "4a", 0, 0, 0], ["Mg", "24d", 0, 0.25, 0.25], ["Mg", "32f", 0.1226, 0.1226, 0.1226], ["Mg", "32f", 0.3274, 0.3274, 0.3274], ["Ge", "4b", 0.5, 0.5, 0.5]], "relaxed_in": "r²SCAN", "starting_structure": "a guess, made by putting other elements into another crystal's structure, and relaxing or resizing it with learned potentials"}, "values": {"sites": {"La": {"Vzz_1e21_V_per_m2": -0.82, "asymmetry": 0.0, "Vzz_axis": "along ⟨100⟩ (towards a neighbouring Ge)", "isotope": "139La", "quadrupole_coupling_size_MHz": 4.09, "highest_NQR_line_MHz": 0.876}, "Mg1": {"Vzz_1e21_V_per_m2": 0.0}, "Mg2": {"Vzz_1e21_V_per_m2": -0.39, "asymmetry": 0.42, "isotope": "25Mg", "quadrupole_coupling_size_MHz": 1.87, "highest_NQR_line_MHz": 0.545}, "Mg3": {"Vzz_1e21_V_per_m2": -0.27, "asymmetry": 0.0, "isotope": "25Mg", "quadrupole_coupling_size_MHz": 1.29, "highest_NQR_line_MHz": 0.388}, "Mg4": {"Vzz_1e21_V_per_m2": 0.03}, "Ge": {"Vzz_1e21_V_per_m2": 0.0}}}, "ground_state": {"method": "r²SCAN", "program": "dft", "energy_above_hull_meV_per_atom": 0, "magnetic_order": "none"}, "notes_on_the_results": {"notes": ["Among the atoms of La, Vzz lies along 3 different directions.", "At Mg2, Mg3 and Mg4, a coarser mesh of k-points may change the gradient by up to a quarter, or by 0.04 × 10²¹ V/m² where it is small.", "At Mg4 the asymmetry comes out as 0.00, and 25Mg's coupling and highest NQR line as 0.132 and 0.04 MHz. Only Vzz is given as a value, and it shows only that the gradient is near zero, since in a metal so small a one may be mostly the k-mesh's noise."]}, "run_times": {"this_property": ["r²SCAN single point with electric field gradients (30 atoms, 5×5×5 k-mesh): 20 s on 16 vCPUs (AMD EPYC).", "r²SCAN single point with electric field gradients (30 atoms, 4×4×4 k-mesh): 27 s on 4 vCPUs (AMD EPYC).", "Together these used 7.1 vCPU-minutes."]}}